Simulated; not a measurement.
{"formula": "K2CuPdF6", "space_group": "I4/mmm", "property": "refractive index and optical absorption", "method": {"name": "r²SCAN by independent particles, moved to HSE06's gap, without excitons, local fields, phonons or spin–orbit coupling", "program": "dft", "known_error": "We have no test on magnets, and in our tests on 54 other crystals with direct gaps over 1.2 eV, it missed the refractive index measured below the gap by 3% on average."}, "notes": ["The onsets share the error of HSE06's gap. In our tests on 44 magnetic insulators of 3d metals, HSE06 missed the measured gap, mostly an edge of absorption, by 0.7 eV on average, and was usually too wide.", "The remaining notes are on the crystal's structure and ground state.", "r²SCAN can choose the wrong magnetic order, or give one to a crystal that really has none."], "caution": "Some of these results are doubtful; see the notes after them.", "values": {"refractive_index_at_long_wavelengths": 1.77, "electronic_permittivity": 3.14, "refractive_index_at_589_nm": 1.86, "refractive_index_at_589_nm_by_polarisation": {"across c": 1.88, "along c": 1.81}, "birefringence_at_long_wavelengths": 0.057, "birefringence_at_589_nm": 0.074, "abbe_number": 11, "onset_of_direct_absorption_at_1_per_μm_eV": 3.54, "onset_above_band_gap_eV": 0.27, "onset_of_direct_absorption_at_10_per_μm_eV": 3.61, "direct_absorption_at_589_nm_per_μm": 0, "efficiency_of_an_ideal_solar_cell_0.5_μm_thick_by_direct_absorption_percent": 1.0}, "structure": {"cell": {"a": 5.754, "c": 8.619}, "sites": [["K", "4d", 0, 0.5, 0.25], ["Cu", "2a", 0, 0, 0], ["Pd", "2b", 0, 0, 0.5], ["F", "4e", 0, 0, 0.2532], ["F", "8h", 0.2356, 0.2356, 0]], "relaxed_in": "r²SCAN", "starting_structure": "a calculated one from the Open Quantum Materials Database"}, "ground_state": {"method": "r²SCAN", "program": "dft", "energy_above_hull_meV_per_atom": 7, "magnetic_order": "antiferromagnetic"}, "notes_on_the_results": {"notes": ["Every transition is moved up by 2.53 eV, which makes the least direct gap 3.54 eV, as in HSE06. The band gap in HSE06 is 3.27 eV, and without phonons nothing is absorbed between the two.", "The transition across r²SCAN's least direct gap is weak: its Kane energy 2|p|²/m is 0.36 eV, as a mean over polarisations (0.54 across c and 0.00 along c). The first transition at that point whose mean Kane energy is 1 eV or more lies 0.87 eV higher. But absorption is strong just above that gap, so the transition across the least direct gap doesn't describe the edge.", "Some polarisation reaches 1 per μm at 3.54 eV, and at 3.86 eV all of them do, a spread of 0.32 eV. By axis, it is first reached at 3.54 eV across c and 3.86 eV along c.", "Up to 11 eV, the mean ε₂, smoothed by 0.1 eV, has peaks of 7.1 at 4.4 eV, 2.3 at 5.6 eV, 1.0 at 9.3 eV and 0.99 at 10.0 eV.", "The shift exceeds the gap that it corrects, so the strength of the absorption near the edge is uncertain. Where that absorption is strong, the index is uncertain too, even at long wavelengths. In a magnet one shift for all transitions is crude, and those within an ion's own shell, which colour many such crystals, are missing.", "The remaining notes are on the crystal's structure and ground state.", "The crystal's relaxation began in space group Fm-3m with 10 atoms in the primitive cell, and didn't keep that symmetry.", "Against the structure on which the magnetic orders were first compared, the lowest one's relaxation strains the crystal by up to 4.2% and shifts atoms by up to 0.09 Å.", "Without a U, the gap in r²SCAN of a compound with moments on an open d shell can be several times too narrow."]}, "run_times": {"this_property": ["HSE06 single point with band energies (20 atoms, 32 k-points, bands at 3 k-points, spin-polarised): 44 s on 16 vCPUs (Intel Xeon).", "r²SCAN single point with independent-particle optics (20 atoms, 150 k-points, 75-point k-mesh for the optics, 168 bands, k·p interpolation between the k-points, spin-polarised): 27 s on 16 vCPUs (AMD EPYC).", "r²SCAN single point with independent-particle optics (20 atoms, 150 k-points, 1 k-point for the optics, 37 empty bands, spin-polarised): 24 s on 16 vCPUs (AMD EPYC).", "Together these used 25 vCPU-minutes."]}}